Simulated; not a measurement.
{"formula": "CaMnCoAs2", "space_group": "Cm", "property": "band gap", "method": {"name": "HSE06, without phonons or spin–orbit coupling", "program": "dft", "known_error": "In our tests HSE06 closed several narrow gaps, of up to 0.3 eV, and an optical one of 0.75 eV. A zero can also be false where the real crystal has a lower symmetry."}, "notes": ["The run keeps the crystal's symmetry, so it could miss a gap that needs orbitals or charges to order.", "The remaining notes are on the crystal's structure and ground state.", "r²SCAN puts the magnetic metals Cr, Fe and Co too low in energy beside many of their compounds, so one that has been made can seem unstable, most of all where that element is among its competing phases.", "r²SCAN can give a metal moments that are too large, or that the real one lacks, and can choose the wrong order."], "structure": {"cell": {"a": 13.043, "b": 3.945, "c": 3.905, "beta": 91.89}, "sites": [["Ca", "2a", 0, 0, 0], ["Mn", "2a", 0.2843, 0, 0.9746], ["Co", "2a", 0.7861, 0, 0.5021], ["As", "2a", 0.4052, 0, 0.4834], ["As", "2a", 0.6736, 0, 0.9953]], "relaxed_in": "r²SCAN", "starting_structure": "a calculated one from the Alexandria database"}, "values": {"band_gap_eV": 0.0}, "ground_state": {"method": "r²SCAN", "program": "dft", "energy_above_hull_meV_per_atom": 85, "band_gap_eV": 0.0, "magnetic_order": "antiferromagnetic"}, "notes_on_the_results": {"notes": ["The remaining notes are on the crystal's structure and ground state.", "The crystal's relaxation began in space group I-4m2 with 5 atoms in the primitive cell, and didn't keep that symmetry."]}, "run_times": {"this_property": ["HSE06 single point with band energies (10 atoms, 80 k-points, bands at 9 k-points, spin-polarised): 85 s on 16 vCPUs (Intel Xeon).", "HSE06 single point (10 atoms, 80 k-points, spin-polarised): 65 s on 16 vCPUs (Intel Xeon).", "Together these used 40 vCPU-minutes."]}}